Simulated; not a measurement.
{"material": "amorphous B₆₁P₂₂Ca₁₇ oxide", "nominal_atomic_percent": {"B": 23.15, "Ca": 6.45, "O": 62.05, "P": 8.35}, "how_its_cells_were_made": "The learned potential PET-MAD-S 1.6 cooled 6 melts of about 102 atoms (starting temperature 2900 to 3600 K) at 79 to 98 K/ps, with its pressure corrected to DFT's, to 45% of their starting temperature, and then to 300 K in a few ps. VASP, in r²SCAN+rVV10 without spin, then relaxed each glass's atoms and volume at 0 K. Springs kept the hot anions from pairing. So fast a quench leaves more disorder than a real glass has, and the composition may really crystallise or unmix.", "cell": "Number 6 of 6. One cell's values scatter about the glass's.", "atoms_in_the_cell": {"B": 23, "Ca": 6, "O": 63, "P": 9}, "structure": {"method": "A learned potential's quench, last relaxed in r²SCAN+rVV10 by our DFT code.", "cubic_cell_side_angstrom": 10.639, "positions_angstrom": {"B": [[1.84, 7.21, 5.67], [8.72, 5.03, 9.76], [1.92, 0.74, 1.1], [5.82, 5.86, 2.95], [3.47, 5.0, 2.79], [6.44, 2.34, 2.12], [2.38, 9.61, 5.02], [9.59, 4.55, 6.13], [4.56, 9.07, 2.33], [5.03, 8.11, 6.86], [5.6, 4.01, 6.73], [2.18, 4.86, 0.75], [5.02, 2.88, 0.12], [6.54, 3.33, 4.31], [7.01, 3.19, 9.63], [10.3, 6.23, 4.72], [7.4, 5.74, 6.95], [6.35, 9.17, 0.37], [0.33, 5.89, 10.14], [9.57, 6.98, 8.59], [8.29, 6.18, 3.21], [6.01, 9.65, 8.52], [2.55, 2.44, 0.49]], "Ca": [[10.26, 8.87, 3.76], [4.17, 7.1, 10.36], [10.19, 2.36, 10.16], [8.26, 0.79, 4.9], [3.09, 2.39, 7.96], [1.41, 2.52, 3.86]], "O": [[2.53, 4.34, 3.42], [7.4, 9.63, 1.21], [8.43, 5.2, 6.24], [1.52, 5.89, 0.14], [6.03, 3.76, 5.45], [9.97, 2.74, 2.67], [4.58, 6.85, 6.51], [5.46, 2.13, 1.13], [3.22, 8.87, 2.57], [4.09, 4.43, 6.74], [5.11, 8.83, 1.14], [1.28, 10.13, 4.57], [5.33, 9.44, 3.41], [10.1, 4.84, 10.2], [8.64, 6.0, 8.67], [7.9, 5.52, 0.22], [5.4, 2.68, 7.46], [6.95, 5.9, 3.7], [5.43, 8.86, 5.77], [1.73, 1.31, 10.5], [9.21, 6.8, 4.14], [2.58, 8.35, 5.64], [10.44, 4.92, 5.11], [4.59, 5.58, 3.41], [7.65, 1.57, 6.91], [0.63, 7.16, 5.03], [8.17, 7.17, 2.06], [6.84, 7.74, 10.55], [9.04, 10.42, 2.87], [7.24, 7.16, 6.8], [1.39, 10.23, 1.57], [2.65, 1.68, 1.8], [7.4, 9.33, 7.99], [8.48, 9.16, 5.7], [6.36, 5.01, 7.43], [5.96, 0.57, 5.03], [2.51, 8.47, 0.18], [9.0, 5.01, 2.7], [1.72, 3.59, 0.57], [5.09, 8.54, 8.13], [1.73, 2.84, 6.2], [10.04, 3.65, 7.05], [10.3, 1.62, 5.63], [0.6, 1.81, 8.12], [7.61, 3.24, 1.7], [0.04, 6.99, 9.38], [0.95, 7.9, 2.18], [9.46, 7.98, 7.65], [5.81, 2.95, 3.26], [8.23, 3.72, 9.42], [8.88, 0.93, 0.61], [5.57, 0.28, 7.83], [3.39, 5.95, 8.6], [7.09, 1.08, 2.5], [6.01, 9.89, 9.88], [3.72, 2.72, 10.3], [6.88, 1.85, 9.26], [7.99, 3.2, 4.18], [5.94, 6.16, 1.55], [2.25, 6.09, 6.37], [3.59, 10.4, 5.03], [3.36, 5.23, 1.37], [5.87, 3.78, 10.11]], "P": [[3.6, 5.83, 7.14], [6.46, 1.55, 7.78], [0.35, 2.39, 6.73], [5.08, 10.05, 4.84], [8.7, 3.51, 2.77], [1.98, 8.76, 1.54], [8.16, 0.23, 1.72], [8.11, 8.46, 6.96], [7.28, 6.68, 0.91]]}}, "density": {"method": "The volume that VASP's r²SCAN+rVV10 gave after the learned potential's quench.", "known_error": "It was 4% from the measured density (root mean square) in 45 oxide glasses and dense films.", "g_per_cm3": 2.45}, "thermal_conductivity": {"method": "Calculated by the harmonic theory of Allen and Feldman, in r²SCAN+rVV10 without spin, by our plane-wave PAW DFT code. That relaxed the cell's atoms again at its volume, to 0.003 eV/Å, and found its force constants by perturbation theory, at 500 eV and Γ. They were interpolated to 4×4×4 wavevectors, with the long-ranged forces of the Born charges. A mode's diffusivity sums its couplings to the others by the heat flux, and we gave that sum's delta function a Gaussian's standard deviation of 1.8 meV, which is four spacings of the lower half of the modes. The modes have Bose–Einstein statistics, and the structure is frozen at every temperature. Anharmonicity, the long free paths of sound waves, any electrons' heat and a film's interfaces are left out.", "known_error": "It usually reads low, and it failed its check on films. For about 55 bulk oxide glasses at room temperature, it gave a median 0.8 of the measured value, and 0.65 to 1.1 for eight in ten. About a quarter of those were measured as diffusivities, which we multiplied by our own heat capacities. For 19 oxide and nitride films the median was 0.8 too, but that range was 0.5 to 1.6, and it predicted the changes between one laboratory's films no better than assuming none. In–Zn and In–Ga–Zn oxides read 0.45 to 0.75, and no oxide of Hf or Zr could be checked. Other temperatures are nearly unchecked, and the cold values can be much lower still, as Si₃N₄'s was at 100 K.", "cautions": ["Some of these results are doubtful; see the notes after them."], "at_300_k_w_per_m_k": 0.693, "along_x_y_and_z_at_300_k_w_per_m_k": [0.723, 0.703, 0.654], "by_temperature_w_per_m_k": {"100 K": 0.361, "150 K": 0.479, "200 K": 0.567, "250 K": 0.637, "300 K": 0.693, "400 K": 0.778, "500 K": 0.836, "600 K": 0.877}, "notes_on_the_results": {"cautions": ["In this cell, some interpolated modes away from Γ are imaginary, and are left out."]}}, "dielectric_response": {"method": "Perturbation theory in r²SCAN+rVV10 by our DFT code, on a shifted 2×2×2 mesh, with the ions' part from the harmonic modes at Γ. One soft mode can dominate that part in a cell.", "known_error": "These weren't themselves checked against measurements. In 356 oxide cells both constants were a median 2% above those of a method in VASP, whose static constant erred by about 25% against measured oxides. That one was 1.6 to 1.8 times too high for five of nine films with much La or Zr, and only 0.4 to 0.6 of the four highest measured constants, those of Nb₂O₅, SrTa₂O₆, LaLuO₃ and a bismuth borate.", "electronic_dielectric_constant": 2.43, "static_dielectric_constant": 6.8, "mean_born_charges_e": {"B": 2.34, "Ca": 2.47, "O": -1.59, "P": 3.49}}, "run_times": ["r²SCAN+rVV10 relaxation, perturbation theory with a field and Allen–Feldman sums in our DFT code (101 atoms): 420 s on 16 vCPUs (AMD EPYC)."]}